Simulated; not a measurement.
{"material": "amorphous SiO₂/largely crystalline HfO₂ with an oxide layer of La, at 3.6×10¹⁴ cations/cm²", "family": "thinner and thicker dipole layers between amorphous silica and largely crystalline hafnia", "design": {"dopant": "La", "codopant": null, "share": 50, "cations": 4}, "added_cations_1e14_per_cm2": {"La": 3.63}, "method": "Learned potentials made this structure. NEP89 quenched the two films, and PET-MAD relaxed them, and then, with every mass set to 25 u, melted the middle of the stack at 5000 K, held it at 3200 K for 4.5 ps, cooled it to 1400 K in 9 ps and then to 100 K, and relaxed it. r²SCAN at 500 eV (PAW, Γ point, dipole correction) then relaxed it for up to 12 steps, towards 0.12 eV/Å. Atoms tagged 0 stayed where the potentials put them, and those tagged 2 moved as one body. The undoped stacks' and crystalline oxides' values were calculated beforehand in the DFT code, with the same PAW files. A threshold shift is the vacuum step of a blank, which is the same stack with a layer of HfO₂, less this stack's. The blank's layer has as many cations as this one. What HSE06 adds to the blank is taken from a blank with eight. No cell was tested for whether bonds still join the silica to the hafnia.", "check_against_measurements": "At this dose the method failed its check. With La, Al and Y, mean shifts from the blank were 0.165 V off, where predicting no shift gives 0.166, though the three came out in the measured order. From the stack with no layer, which wasn't the check's zero, they were 0.05 V off. The measured values were interpolated or scaled from other doses, and the other elements and quantities are unchecked at this one. Measured with La alone, in other stacks: −55 mV for each 10¹⁴/cm² (Suarez-Segovia et al., IEEE Electron Device Letters), and −0.35 V from a cap of unknown dose (Sato et al., VLSI Symposium 2008).", "limits": "There is no silicon channel, gate metal or fixed charge, and the layer was put at the interface by hand. The potentials have no explicit long-range electrostatics. PET-MAD's energies favour large dipoles more than r²SCAN's do, so it probably exaggerates differences between layers. The slab's free faces can set its gap. The melt's height is fixed by an assumed volume for each oxide, which the added thickness mostly repeats.", "note": "This is one small glass. Its step scatters from glass to glass by 0.6 to 1.2 V, depending on the layer, so only the mean of many is a prediction. A state's shares are as the DFT code divides it among the atoms, and another division would give other shares.", "zero_of_the_shifts": "The blank only adds HfO₂ to HfO₂, which should shift nothing, yet its vacuum step lies 0.21 ± 0.05 V from that of the stack with no layer, for an unknown cause. So the zero of these shifts is unsure by about that much, and those from the blank were mostly more negative than the measured ones.", "threshold_shift_of_all_cells_V": {"mean": -0.358, "standard_error": 0.069, "cells": 128, "mean_from_the_stack_with_no_layer": -0.145}, "r2SCAN": {"vacuum_step_hafnia_less_silica_eV": -0.358, "slab_gap_eV": 3.849, "highest_filled_state_shares": {"O": 0.92, "Si": 0.0, "Hf": 0.05, "La": 0.02}, "lowest_empty_state_shares": {"O": 0.42, "Si": 0.01, "Hf": 0.5, "La": 0.07}, "threshold_shift_V": -0.83, "largest_force_left_eV_per_angstrom": 0.113, "dopants": {"La": {"effective_coordination_number": 5.35, "oxygen_bond_angstrom": 2.435, "share_of_its_oxygens_on_Si": 0.52, "share_of_its_oxygens_on_Hf": 0.76}}, "Si_O_Si_bridges": 41, "oxygens_on_one_Si": 14, "O_O_bonds": 0}, "structure_from_the_learned_potentials": {"cell_angstrom": [10.5, 10.5, 28.0], "elements": "O O O O O O Si O O O O O Si Si O O Si O O Si O O Si Si O O O Si O Si Si O O O O O Si O O O Si O O Si Si Si O Si Si Si Si Si O O Si Si O O O O O Si O O Si O O O O O O O Hf O Hf Hf O Hf Hf Hf O Hf O O O O O O O Hf Hf O Hf Hf O O O O Hf O O O Hf O O O O Hf O O O O O Hf O O O Hf Hf Hf O Hf O O O Hf Hf O O O O O O O O O O Hf Hf O O O Hf O La O La O O La O La O O", "tags": "1101110100001111010000111111010101100110101000101111100111111001100000012111212122221221212121112122112121121112211121111222212211221222212111221111111111", "positions_angstrom": [[10.104, 6.56, 11.551], [8.275, 9.148, 12.019], [5.738, 10.232, 6.229], [6.563, 7.767, 13.581], [2.086, 5.979, 11.362], [4.582, 2.138, 10.082], [6.43, 6.566, 7.457], [9.623, 2.533, 16.822], [1.25, 0.537, 7.342], [0.655, 1.933, 5.222], [3.642, 8.702, 6.667], [6.142, 5.999, 8.979], [3.473, 5.648, 12.168], [4.725, 6.164, 9.72], [10.046, 1.362, 9.039], [3.421, 7.884, 16.555], [0.728, 7.141, 7.858], [2.162, 1.694, 9.477], [9.621, 7.134, 5.312], [8.644, 1.46, 8.196], [10.139, 5.967, 7.616], [3.02, 0.403, 5.549], [4.631, 3.624, 10.657], [8.634, 3.355, 13.333], [4.668, 6.37, 11.319], [5.422, 9.705, 15.249], [1.375, 0.306, 13.133], [9.023, 4.103, 17.033], [0.461, 9.756, 5.116], [7.044, 8.123, 12.082], [0.999, 1.764, 8.379], [4.079, 4.665, 9.522], [2.16, 6.698, 7.206], [0.94, 7.417, 9.44], [8.658, 4.569, 10.354], [4.944, 6.432, 6.743], [1.363, 0.512, 5.726], [7.718, 2.377, 9.203], [6.219, 3.824, 10.923], [7.773, 0.113, 7.97], [3.629, 0.969, 9.542], [8.379, 9.39, 5.8], [5.624, 0.278, 12.727], [7.14, 9.61, 6.857], [4.124, 10.233, 6.606], [3.674, 7.267, 7.378], [10.007, 2.633, 13.75], [10.28, 2.947, 6.206], [1.024, 7.138, 11.012], [5.95, 0.43, 14.317], [4.687, 9.741, 11.876], [7.685, 3.264, 10.542], [8.227, 2.532, 11.924], [0.056, 8.493, 7.263], [9.87, 8.713, 5.81], [1.985, 9.325, 13.131], [3.577, 9.156, 12.905], [1.225, 8.461, 11.925], [3.345, 6.244, 13.621], [7.502, 6.721, 11.362], [10.26, 0.353, 15.477], [9.252, 5.818, 6.259], [8.962, 2.128, 6.744], [5.758, 8.715, 11.244], [8.726, 5.721, 11.481], [9.746, 4.379, 5.616], [3.961, 7.389, 8.973], [6.796, 8.162, 7.52], [7.65, 5.815, 6.665], [4.055, 0.388, 8.1], [0.745, 3.134, 7.522], [3.772, 10.33, 10.665], [5.189, 6.677, 21.354], [9.819, 4.502, 18.443], [7.078, 8.394, 15.407], [1.166, 9.516, 16.382], [5.188, 2.793, 22.827], [6.718, 7.949, 18.578], [3.438, 4.089, 22.457], [5.991, 3.31, 15.774], [1.689, 2.793, 22.829], [6.94, 9.34, 22.454], [10.439, 0.31, 21.068], [6.938, 2.839, 20.872], [7.582, 0.328, 14.697], [5.191, 8.045, 22.825], [5.188, 10.485, 22.879], [5.136, 1.604, 19.237], [3.436, 2.838, 20.872], [3.595, 6.146, 15.605], [3.438, 9.339, 22.454], [8.664, 1.744, 19.152], [6.936, 4.089, 22.457], [1.06, 5.513, 17.488], [4.992, 9.115, 18.526], [3.176, 5.527, 17.786], [3.438, 0.311, 21.065], [5.183, 1.756, 14.786], [8.686, 6.675, 21.355], [10.442, 8.09, 20.868], [1.941, 9.163, 18.311], [8.689, 7.364, 19.117], [10.439, 9.337, 22.456], [5.386, 4.199, 19.049], [3.44, 5.562, 21.068], [6.602, 7.103, 16.776], [9.003, 8.335, 14.856], [1.688, 6.675, 21.352], [10.077, 10.042, 17.838], [1.53, 3.512, 17.633], [1.744, 1.637, 19.295], [8.689, 8.044, 22.826], [8.688, 10.486, 22.884], [6.724, 2.763, 18.827], [4.239, 2.815, 16.991], [1.735, 5.391, 15.562], [10.439, 2.837, 20.875], [0.093, 2.528, 18.813], [10.473, 8.289, 18.803], [3.619, 3.548, 18.683], [0.346, 7.458, 16.936], [5.19, 1.426, 21.354], [3.44, 8.088, 20.87], [1.688, 5.235, 22.88], [5.188, 5.235, 22.881], [8.582, 0.558, 16.742], [1.688, 1.425, 21.356], [8.69, 2.794, 22.829], [5.2, 6.788, 19.282], [9.738, 5.062, 15.987], [8.685, 5.235, 22.883], [6.937, 5.561, 21.067], [1.471, 6.753, 19.201], [6.942, 8.09, 20.869], [1.688, 8.044, 22.823], [6.941, 0.313, 21.066], [1.689, 10.484, 22.882], [3.467, 7.701, 18.582], [10.437, 4.089, 22.458], [1.482, 8.584, 14.519], [5.122, 4.976, 15.401], [6.816, 1.654, 17.051], [8.69, 1.426, 21.358], [10.436, 5.561, 21.069], [4.476, 0.37, 17.206], [7.437, 4.094, 17.245], [9.478, 0.121, 13.142], [7.517, 3.299, 14.464], [3.783, 4.022, 12.015], [1.257, 2.332, 15.247], [2.354, 0.554, 16.139], [10.379, 6.691, 14.427], [7.493, 9.478, 17.259], [8.831, 4.956, 12.943]]}, "structure_after_r2SCAN": {"cell_angstrom": [10.5, 10.5, 28.0], "elements": "O O O O O O Si O O O O O Si Si O O Si O O Si O O Si Si O O O Si O Si Si O O O O O Si O O O Si O O Si Si Si O Si Si Si Si Si O O Si Si O O O O O Si O O Si O O O O O O O Hf O Hf Hf O Hf Hf Hf O Hf O O O O O O O Hf Hf O Hf Hf O O O O Hf O O O Hf O O O O Hf O O O O O Hf O O O Hf Hf Hf O Hf O O O Hf Hf O O O O O O O O O O Hf Hf O O O Hf O La O La O O La O La O O", "tags": "1101110100001111010000111111010101100110101000101111100111111001100000012111212122221221212121112122112121121112211121111222212211221222212111221111111111", "positions_angstrom": [[10.132, 6.474, 11.553], [8.276, 9.106, 11.924], [5.738, 10.232, 6.229], [6.551, 7.689, 13.449], [2.111, 5.982, 11.304], [4.575, 2.121, 10.082], [6.43, 6.566, 7.457], [9.488, 2.362, 16.764], [1.25, 0.537, 7.342], [0.655, 1.933, 5.222], [3.642, 8.702, 6.667], [6.142, 5.999, 8.979], [3.466, 5.63, 12.153], [4.725, 6.158, 9.722], [10.046, 1.356, 9.031], [3.337, 7.762, 16.515], [0.728, 7.141, 7.858], [2.157, 1.683, 9.474], [9.621, 7.134, 5.312], [8.644, 1.46, 8.196], [10.139, 5.967, 7.616], [3.02, 0.403, 5.549], [4.636, 3.615, 10.634], [8.605, 3.268, 13.302], [4.676, 6.344, 11.321], [5.392, 9.568, 15.096], [1.437, 0.257, 13.157], [8.919, 3.935, 16.958], [0.461, 9.756, 5.116], [7.054, 8.069, 11.968], [0.999, 1.764, 8.379], [4.088, 4.658, 9.496], [2.16, 6.698, 7.206], [0.919, 7.424, 9.433], [8.689, 4.505, 10.318], [4.944, 6.432, 6.743], [1.363, 0.512, 5.726], [7.695, 2.366, 9.17], [6.223, 3.82, 10.892], [7.773, 0.113, 7.97], [3.623, 0.956, 9.543], [8.379, 9.39, 5.8], [5.63, 0.176, 12.612], [7.14, 9.61, 6.857], [4.124, 10.233, 6.606], [3.674, 7.267, 7.378], [9.978, 2.544, 13.714], [10.28, 2.947, 6.206], [1.018, 7.117, 10.998], [5.935, 0.312, 14.201], [4.68, 9.638, 11.787], [7.679, 3.233, 10.52], [8.198, 2.469, 11.883], [0.056, 8.493, 7.263], [9.87, 8.713, 5.81], [1.997, 9.253, 13.113], [3.578, 9.037, 12.823], [1.186, 8.457, 11.887], [3.274, 6.189, 13.612], [7.546, 6.672, 11.267], [10.203, 0.207, 15.445], [9.252, 5.818, 6.259], [8.962, 2.128, 6.744], [5.762, 8.646, 11.112], [8.744, 5.653, 11.449], [9.746, 4.379, 5.616], [3.961, 7.389, 8.973], [6.796, 8.162, 7.52], [7.65, 5.815, 6.665], [4.055, 0.388, 8.1], [0.745, 3.134, 7.522], [3.745, 10.279, 10.62], [5.037, 6.49, 21.274], [9.72, 4.324, 18.367], [7.003, 8.23, 15.314], [1.065, 9.354, 16.356], [5.036, 2.606, 22.748], [6.572, 7.757, 18.483], [3.286, 3.902, 22.378], [5.906, 3.162, 15.69], [1.537, 2.606, 22.75], [6.788, 9.153, 22.375], [10.287, 0.123, 20.989], [6.786, 2.652, 20.793], [7.552, 0.221, 14.621], [5.039, 7.858, 22.745], [5.036, 10.298, 22.8], [4.975, 1.461, 19.135], [3.284, 2.651, 20.793], [3.524, 5.997, 15.601], [3.287, 9.152, 22.375], [8.526, 1.542, 19.08], [6.784, 3.902, 22.377], [0.96, 5.323, 17.415], [4.862, 8.946, 18.515], [3.068, 5.363, 17.703], [3.287, 0.124, 20.986], [5.146, 1.623, 14.659], [8.534, 6.488, 21.275], [10.29, 7.902, 20.789], [1.773, 8.961, 18.29], [8.536, 7.165, 19.029], [10.287, 9.15, 22.376], [5.258, 4.021, 18.914], [3.288, 5.374, 20.988], [6.415, 6.95, 16.659], [8.944, 8.2, 14.843], [1.536, 6.488, 21.273], [9.925, 9.834, 17.771], [1.44, 3.326, 17.58], [1.586, 1.439, 19.216], [8.537, 7.857, 22.746], [8.536, 10.299, 22.804], [6.595, 2.591, 18.751], [4.114, 2.623, 16.858], [1.672, 5.21, 15.488], [10.287, 2.65, 20.795], [-0.051, 2.337, 18.744], [10.327, 8.084, 18.725], [3.509, 3.299, 18.583], [0.262, 7.268, 16.843], [5.038, 1.239, 21.275], [3.288, 7.901, 20.791], [1.536, 5.048, 22.8], [5.036, 5.048, 22.802], [8.475, 0.39, 16.676], [1.536, 1.238, 21.277], [8.538, 2.607, 22.75], [5.067, 6.601, 19.197], [9.654, 4.883, 15.917], [8.533, 5.048, 22.804], [6.785, 5.374, 20.988], [1.324, 6.542, 19.129], [6.79, 7.903, 20.79], [1.536, 7.856, 22.744], [6.789, 0.126, 20.987], [1.537, 10.297, 22.803], [3.334, 7.534, 18.539], [10.286, 3.902, 22.379], [1.442, 8.487, 14.461], [5.006, 4.796, 15.276], [6.697, 1.491, 16.972], [8.538, 1.239, 21.278], [10.284, 5.374, 20.99], [4.47, 0.149, 17.083], [7.333, 3.934, 17.18], [9.504, 0.015, 13.11], [7.468, 3.198, 14.41], [3.781, 4.01, 11.98], [1.266, 2.151, 15.217], [2.302, 0.353, 16.124], [10.348, 6.554, 14.402], [7.324, 9.324, 17.175], [8.799, 4.875, 12.908]]}, "run_times": ["melt and quench of 2 cells with the learned potential PET-MAD, 64 runs (154 atoms): 1,943 to 4,357 s each on 4 vCPUs (AMD EPYC, Intel Xeon).", "r²SCAN relaxation, 128 runs (154 atoms): 103 to 865 s each on 16 vCPUs (AMD EPYC, Intel Xeon).", "HSE06 single point, 4 runs (154 atoms): 361 to 417 s each on 16 vCPUs (AMD EPYC)."]}